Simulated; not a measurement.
{"property": "hyperfine couplings of a paramagnetic defect, as ESR and ENDOR would see them", "host": "rutile GeO₂", "formula": "GeO2", "defect": "Tc on a site of Ge", "symbol": "Tc_Ge", "charge": 1, "spin_S": "1", "method": "Every coupling is calculated by DFT, and not measured, in the plane-wave PAW program VASP 6.6.1 (a patched build), with the tensors as in Szász, Hornos, Marsman and Gali (Phys. Rev. B 88, 075202). Each is under its method's name: the screened hybrid HSE06; DD-PBE0, an unscreened hybrid with a share of 1/ε∞ = 0.249 of exact exchange (with ε∞ from r²SCAN in our DFT code); the meta-GGA r²SCAN; or the GGA PBEsol. With less exact exchange a trapped carrier tends to spread further. The cell has 144 sites, on r²SCAN's lattice from our DFT code, with the Γ point alone, a cutoff of 400 eV and the PAW files Ge_d_GW, O and Tc_sv_GW. The starting structure and the spin came from an earlier search over sites, shapes and spins, in r²SCAN and HSE06 in our DFT code. HSE06 relaxed it at that spin, aiming at forces under 0.05 eV/Å. Each method was then made self-consistent at that one structure and spin, from HSE06's orbitals. The contact term includes VASP's perturbative term for the core's polarisation at O and Tc, which VASP finds with a GGA's potential in every method. It leaves out the frozen core's polarisation at Ge. No zero-field splitting is given, since this method can't give one for spins on heavier atoms or on separate anions. The calculation is scalar-relativistic, with no spin–orbit coupling, and so has no g shift and no orbital term. It has no vibrations either. Nuclear spins, moments and abundances are from EasySpin's table, after Stone (IAEA INDC(NDS)-0658 and 0650).", "lab_check": "For transition-metal guests' own nuclei, the method missed its check against 28 measured couplings: HSE06's median error in a coupling's size was 39%, with 8 within 30%. DD-PBE0's was 39%, r²SCAN's 51% and PBEsol's 48%. Even the 16 d³ and d⁵ ions of V to Fe, which have little orbital moment, were all too small in size in HSE06, by 30 to 57%. The 5 d⁷ and d⁸ ions of Co, Ni and Cu, whose orbital term is left out, were all too large, by 15 to 216%. For nuclei other than transition-metal guests' own, the method passed its check against 73 measured couplings of 45 centres: HSE06's median error in a coupling's size was 7%, with 65 within 30%. DD-PBE0's was 7%, r²SCAN's 10% and PBEsol's 19%. HSE06's median error in 16 measured quadrupole couplings' sizes was 8%, and 58 of 71 centres had the point group of their source's model. Signs weren't checked, and many of the measured values were read from abstracts or from others' tables. Another 8 measured centres have no finished calculation.", "known_error": "In tests in HSE06 on a few centres, the largest coupling of the atom with the most spin changed by up to 7% in a cell twice as large (5 centres, in SiC, AlN, Si₃N₄ and HfO₂), by up to 3% with a higher cutoff and finer grids (9 centres), and by under 1% when relaxed further (10). In the first two of those tests, weaker couplings changed by up to 11% and 6%. All of those were at the Γ point. For five more centres in smaller cells of InGaZnO₄, In₂O₃ and ZnO, three of them at a mean-value point, the higher cutoff and finer grids changed none by over 4%. In narrower gaps the spin reaches further, and the errors are larger: for Se⁺ in Si, in PBEsol, 512 sites on a mesh changed the nearest Si's coupling by about 20%, and a weaker one by over a factor of two. Each PAW file was tested on a few small radicals or free ions, against all-electron X2C in PySCF in the same functional, with the coupling's operator by our own code. Each isotope below has VASP's error in a for the worst test with s-like spin, and for the worst with pure p or d spin, whose a comes from polarisation alone, where there was such a test. Those errors are percentages of the all-electron HSE06 value, and a positive one lies on the side away from zero. With p or d spin, much of r²SCAN's and PBEsol's difference from HSE06 in a is this error in the core's treatment, so b and the atoms' spins compare the functionals more fairly. The field gradients weren't tested in that way. Quadrupole couplings of B, Zn, Ga, Ge and In may be somewhat off. Searching 47 defects again, with three times the random moves, found a state that was over 0.1 eV lower at 5 of their 154 stable charges (3%), all in oxides.", "definitions": "Couplings are for H = S·A·I, with the state's whole spin S, and include the sign of the isotope's magnetic moment. The isotropic part a is the contact term. The axial part b is half of the dipolar principal value of largest size, so an axial tensor has a + 2b along its axis and a − b across it. At g = 2, 28.0 MHz splits a line by 1 mT. Vzz is the electric field gradient's principal value of largest size, and η is |Vxx − Vyy|/|Vzz|. In the methods other than HSE06, b and Vzz are from the principal values whose axes lie nearest to HSE06's. An atom's spin is the net spin, in electrons, of all the space that is nearer to it than to any other atom, so a vacancy's is shared among its neighbours. The parts by angular momentum are those within its PAW sphere, which misses much of a diffuse orbital and can take in some of a neighbour's. Places are in Å from the defect's middle. They and the axes are in the Cartesian frame of the primitive cell below. A small v is a vacancy.", "notes": ["Another state, with S = 0, was relaxed too, and in HSE06 lies 0.09 eV above this one, which is too close to tell which is the ground state.", "Spin lies in the d shell of Tc. Except in high-spin d⁵ and octahedral d³, the missing orbital term can change its couplings by up to a factor of three, or even their sign."], "structure_in_HSE06": {"in_words": "One Tc lies on a 6-fold site of Ge, with 6 O at 1.91 to 1.94 Å.", "atoms_as_element_x_y_z_spin": ["Tc 0.00 0.00 0.00 1.57", "O 0.86 -0.86 -1.47 0.05", "O -0.86 0.86 1.47 0.05", "O 1.35 1.35 0.00 0.01", "O -1.35 -1.35 0.00 0.01", "O -0.87 0.87 -1.50 0.10", "O 0.87 -0.87 1.50 0.10"]}, "spin_on_all_atoms_by_element": {"HSE06": {"Ge": 0.06, "O": 0.37, "Tc": 1.57}, "DD-PBE0": {"Ge": 0.06, "O": 0.37, "Tc": 1.57}, "r²SCAN": {"Ge": 0.07, "O": 0.39, "Tc": 1.54}, "PBEsol": {"Ge": 0.08, "O": 0.5, "Tc": 1.43}}, "isotopes": {"⁹⁹Tc": {"I": "9/2", "γ/2π_MHz/T": 9.629, "Q_barn": -0.129, "natural_abundance_percent": 0.0, "tests_on_radicals": {"with pure d spin": {"all_electron_a_in_HSE06_MHz": -621, "VASP's_error_percent": {"HSE06": 1, "r²SCAN": 2, "PBEsol": 0}}}}, "⁷³Ge": {"I": "9/2", "γ/2π_MHz/T": -1.49, "Q_barn": -0.19, "natural_abundance_percent": 7.73, "tests_on_radicals": {"with s-like spin": {"all_electron_a_in_HSE06_MHz": -209, "VASP's_error_percent": {"HSE06": -3, "r²SCAN": -4, "PBEsol": 0}}, "with pure p spin": {"all_electron_a_in_HSE06_MHz": -60.2, "VASP's_error_percent": {"HSE06": -12, "r²SCAN": -18, "PBEsol": 1}}, "VASP's_error_in_b_in_HSE06_percent": -1}}, "¹⁷O": {"I": "5/2", "γ/2π_MHz/T": -5.774, "Q_barn": -0.0256, "natural_abundance_percent": 0.038, "tests_on_radicals": {"with s-like spin": {"all_electron_a_in_HSE06_MHz": -275, "VASP's_error_percent": {"HSE06": 3, "r²SCAN": 15, "PBEsol": 6}}, "with pure p spin": {"all_electron_a_in_HSE06_MHz": -58.8, "VASP's_error_percent": {"HSE06": 5, "r²SCAN": 69, "PBEsol": 19}}, "VASP's_error_in_b_in_HSE06_percent": 2}}}, "about_the_shells": "No symmetry was imposed on the runs. The approximate point group has those of the crystal's operations that keep the nearby atoms within 0.07 Å (0.2 Å in a flexible network, if its bonds match), and the main spins and their couplings within 15%, in HSE06 or on a mesh if one was run. Spins and tensors are averaged over it, since the supercell and its k-point often have less symmetry than the defect. Where they split like nuclei by more than that, the group found is too low. A shell is the nuclei of one element that lie about as far from the defect's middle and whose principal values match within about 5% of the largest, by symmetry or by chance. Its values are their mean, and its place, neighbours and axis are those of one of them. Only the defect's own atoms, those with the most spin and the most strongly coupled are given, and none that lies nearly as close to the defect's image in the next cell. The values are for one frozen structure, whose spin can be gathered on fewer atoms than ESR finds. A real centre that hops or tunnels between like distortions shows their average, and one on another of the host's sites may differ.", "approximate_point_group": "C2h", "shells": [{"nucleus": "⁹⁹Tc", "count": 1, "role": "the defect's own and the one with the most spin in HSE06", "place_Å": "0.00 0.00 0.00", "neighbours": "6 O at 1.91 to 1.94 Å", "spin_on_each_atom": {"HSE06": 1.572, "DD-PBE0": 1.571, "r²SCAN": 1.541, "PBEsol": 1.426}, "spin_in_its_sphere_in_HSE06": {"s": 0.008, "p": 0.006, "d": 1.534, "f": 0.002}, "isotropic_a_MHz": {"HSE06": -292, "DD-PBE0": -307, "r²SCAN": -288, "PBEsol": -177}, "core's_part_of_a_in_HSE06_MHz": -81.3, "axial_b_MHz": {"HSE06": 59.7, "DD-PBE0": 59.7, "r²SCAN": 52.8, "PBEsol": 53.6}, "principal_values_in_HSE06_MHz": [-361, -343, -173], "axis_of_b_in_HSE06": "0.24 -0.24 0.94", "quadrupole_coupling_eQVzz/h_MHz": {"HSE06": 57.2, "DD-PBE0": 57.1, "r²SCAN": 52.1, "PBEsol": 51.9}, "η_in_HSE06": 0.5}, {"nucleus": "⁷³Ge", "count": 2, "place_Å": "0.01 -0.01 2.93", "from_the_nearest_atom_with_the_most_spin_Å": 2.93, "neighbours": "6 O at 1.85 to 1.91 Å", "spin_on_each_atom": {"HSE06": 0.013, "DD-PBE0": 0.013, "r²SCAN": 0.015, "PBEsol": 0.017}, "spin_in_its_sphere_in_HSE06": {"s": 0.009, "p": 0.007, "d": 0.001}, "isotropic_a_MHz": {"HSE06": -15.9, "DD-PBE0": -15.9, "r²SCAN": -18.8, "PBEsol": -21.3}, "axial_b_MHz": {"HSE06": -0.51, "DD-PBE0": -0.51, "r²SCAN": -0.5, "PBEsol": -0.54}, "principal_values_in_HSE06_MHz": [-16.9, -15.4, -15.4], "axis_of_b_in_HSE06": "0.04 -0.04 1.00", "quadrupole_coupling_eQVzz/h_MHz": {"HSE06": 15.6, "DD-PBE0": 15.6, "r²SCAN": 14.4, "PBEsol": 13.8}, "η_in_HSE06": 0.79}, {"nucleus": "¹⁷O", "count": 2, "place_Å": "0.87 -0.87 1.50", "from_the_nearest_atom_with_the_most_spin_Å": 1.94, "neighbours": "2 Ge at 1.88 to 1.92 Å and 1 Tc at 1.94 Å", "spin_on_each_atom": {"HSE06": 0.098, "DD-PBE0": 0.098, "r²SCAN": 0.099, "PBEsol": 0.106}, "spin_in_its_sphere_in_HSE06": {"s": 0.001, "p": 0.058}, "isotropic_a_MHz": {"HSE06": -2.1, "DD-PBE0": -2.13, "r²SCAN": -5.88, "PBEsol": -0.66}, "core's_part_of_a_in_HSE06_MHz": 5.19, "axial_b_MHz": {"HSE06": -5.61, "DD-PBE0": -5.62, "r²SCAN": -5.19, "PBEsol": -5.3}, "principal_values_in_HSE06_MHz": [-13.3, 5.95, 1.08], "axis_of_b_in_HSE06": "0.71 0.71 0.00", "quadrupole_coupling_eQVzz/h_MHz": {"HSE06": 6.23, "DD-PBE0": 6.22, "r²SCAN": 5.87, "PBEsol": 5.58}, "η_in_HSE06": 0.32}, {"nucleus": "¹⁷O", "count": 2, "place_Å": "-1.35 -1.35 0.00", "from_the_nearest_atom_with_the_most_spin_Å": 1.91, "neighbours": "1 Tc at 1.91 Å and 2 Ge at 1.91 Å", "spin_on_each_atom": {"HSE06": 0.006, "DD-PBE0": 0.006, "r²SCAN": 0.006, "PBEsol": 0.013}, "spin_in_its_sphere_in_HSE06": {"s": -0.001, "p": -0.016}, "isotropic_a_MHz": {"HSE06": 3.51, "DD-PBE0": 3.42, "r²SCAN": 1.73, "PBEsol": 2.75}, "core's_part_of_a_in_HSE06_MHz": -1.16, "axial_b_MHz": {"HSE06": 2.76, "DD-PBE0": 2.73, "r²SCAN": 2.65, "PBEsol": 2.11}, "principal_values_in_HSE06_MHz": [9.03, 3.09, -1.61], "quadrupole_coupling_eQVzz/h_MHz": {"HSE06": 4.42, "DD-PBE0": 4.42, "r²SCAN": 4.17, "PBEsol": 4.13}, "η_in_HSE06": 0.11}, {"nucleus": "¹⁷O", "count": 4, "place_Å": "1.35 1.35 2.87", "from_the_nearest_atom_with_the_most_spin_Å": 3.45, "neighbours": "3 Ge at 1.88 to 1.91 Å", "spin_on_each_atom": {"HSE06": 0.007, "DD-PBE0": 0.007, "r²SCAN": 0.008, "PBEsol": 0.011}, "spin_in_its_sphere_in_HSE06": {"s": 0.001, "p": 0.006}, "isotropic_a_MHz": {"HSE06": -3.78, "DD-PBE0": -3.77, "r²SCAN": -4.49, "PBEsol": -5.16}, "core's_part_of_a_in_HSE06_MHz": 0.44, "axial_b_MHz": {"HSE06": -0.62, "DD-PBE0": -0.62, "r²SCAN": -0.69, "PBEsol": -0.82}, "principal_values_in_HSE06_MHz": [-5.02, -3.5, -2.81], "axis_of_b_in_HSE06": "0.61 0.67 0.43", "quadrupole_coupling_eQVzz/h_MHz": {"HSE06": 8.11, "DD-PBE0": 8.1, "r²SCAN": 7.92, "PBEsol": 7.87}, "η_in_HSE06": 0.11}, {"nucleus": "¹⁷O", "count": 2, "place_Å": "-0.86 0.86 1.47", "from_the_nearest_atom_with_the_most_spin_Å": 1.91, "neighbours": "1 Tc at 1.91 Å and 2 Ge at 1.91 to 1.95 Å", "spin_on_each_atom": {"HSE06": 0.05, "DD-PBE0": 0.05, "r²SCAN": 0.055, "PBEsol": 0.074}, "spin_in_its_sphere_in_HSE06": {"p": 0.017}, "isotropic_a_MHz": {"HSE06": 0.45, "DD-PBE0": 0.52, "r²SCAN": -2.57, "PBEsol": 0.38}, "core's_part_of_a_in_HSE06_MHz": 1.7, "axial_b_MHz": {"HSE06": 1.91, "DD-PBE0": 1.88, "r²SCAN": 1.75, "PBEsol": 2.38}, "principal_values_in_HSE06_MHz": [4.26, -2.13, -0.78], "axis_of_b_in_HSE06": "-0.36 0.36 0.86", "quadrupole_coupling_eQVzz/h_MHz": {"HSE06": 4.3, "DD-PBE0": 4.28, "r²SCAN": 4.14, "PBEsol": 4.19}, "η_in_HSE06": 0.43}, {"nucleus": "⁷³Ge", "count": 2, "place_Å": "-2.24 2.24 1.44", "from_the_nearest_atom_with_the_most_spin_Å": 3.48, "neighbours": "6 O at 1.87 to 1.95 Å", "spin_on_each_atom": {"HSE06": 0.004, "DD-PBE0": 0.004, "r²SCAN": 0.004, "PBEsol": 0.005}, "spin_in_its_sphere_in_HSE06": {"s": 0.002, "p": 0.002, "d": 0.001}, "isotropic_a_MHz": {"HSE06": -2.45, "DD-PBE0": -2.45, "r²SCAN": -3.15, "PBEsol": -3.69}, "axial_b_MHz": {"HSE06": -0.2, "DD-PBE0": -0.2, "r²SCAN": -0.21, "PBEsol": -0.22}, "principal_values_in_HSE06_MHz": [-2.85, -2.26, -2.23], "axis_of_b_in_HSE06": "0.69 -0.69 -0.19", "quadrupole_coupling_eQVzz/h_MHz": {"HSE06": 19.5, "DD-PBE0": 19.5, "r²SCAN": 18.0, "PBEsol": 17.5}, "η_in_HSE06": 0.89}, {"nucleus": "⁷³Ge", "count": 4, "place_Å": "-2.23 -2.23 1.46", "from_the_nearest_atom_with_the_most_spin_Å": 3.48, "neighbours": "6 O at 1.85 to 1.91 Å", "spin_on_each_atom": {"HSE06": 0.003, "DD-PBE0": 0.003, "r²SCAN": 0.004, "PBEsol": 0.004}, "spin_in_its_sphere_in_HSE06": {"s": 0.001, "p": 0.002, "d": 0.001}, "isotropic_a_MHz": {"HSE06": -1.97, "DD-PBE0": -1.95, "r²SCAN": -2.91, "PBEsol": -3.76}, "axial_b_MHz": {"HSE06": -0.2, "DD-PBE0": -0.2, "r²SCAN": -0.21, "PBEsol": -0.22}, "principal_values_in_HSE06_MHz": [-2.37, -1.78, -1.77], "axis_of_b_in_HSE06": "-0.59 -0.55 0.60", "quadrupole_coupling_eQVzz/h_MHz": {"HSE06": 15.3, "DD-PBE0": 15.3, "r²SCAN": 14.2, "PBEsol": 13.9}, "η_in_HSE06": 0.24}], "agreement_between_methods": {"about": "Each is against HSE06. The overlap is 1 − Σ|s − s′|/Σ(|s| + |s′|) over all atoms, and is 1 where their spins are the same. The counts and the mean are over the shells above that have a principal value of 5 MHz or more in HSE06, and the mean is of the changes' sizes, in the principal value whose axis lies nearest to that of HSE06's largest. DD-PBE0 has nearly HSE06's share of exact exchange in this host, so their agreement is little test.", "DD-PBE0": {"overlap_of_the_atoms'_spins": 1.0, "shells_with_the_same_sign_of_a": "5 of 5", "same_strongest_shell": true, "mean_change_in_the_largest_principal_value_percent": 1}, "r²SCAN": {"overlap_of_the_atoms'_spins": 0.98, "shells_with_the_same_sign_of_a": "5 of 5", "same_strongest_shell": true, "mean_change_in_the_largest_principal_value_percent": 16}, "PBEsol": {"overlap_of_the_atoms'_spins": 0.93, "shells_with_the_same_sign_of_a": "5 of 5", "same_strongest_shell": true, "mean_change_in_the_largest_principal_value_percent": 28}}, "host_crystal": {"space_group": "P4_2/mnm", "primitive_cell_Å": ["0.0000 0.0000 2.8701", "4.4116 0.0000 0.0000", "0.0000 4.4116 0.0000"], "supercell_matrix": [[3, 0, 2], [-3, 2, 0], [-3, 0, 2]], "nearest_image_Å": 12.3}, "run_times": ["a rough start in PBEsol or PBEsol+U, an HSE06 relaxation, and the couplings in HSE06 and then in the three other methods, in VASP (144 atoms): 7,201 s on 16 vCPUs (Intel Xeon).", "a rough start in PBEsol or PBEsol+U and an HSE06 relaxation of the other state, in VASP (144 atoms): 9,399 s on 16 vCPUs (AMD EPYC)."]}